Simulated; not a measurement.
{"property": "binding of a point defect to a dislocation", "host": "GaP", "host_structure": "zinc-blende", "dislocation": "30° Shockley partial", "burgers_vector": "1/6⟨112⟩, 2.23 Å long", "line": "⟨110⟩", "glide_plane": "{111}", "core": "P core", "form": "glide set, with its core atoms paired along the line", "defect": "P in place of Ga", "series": ["Substitutes for Ga, and its vacancy, at the 30° Shockley partial (P core) in GaP, by defect", "P in place of Ga at the dislocations of GaP, by dislocation"], "definition": "The defect's energy in the perfect crystal less that at its best place found at the core, each over the same cell without it, so that a positive value means attraction. The defect is defined by the atoms added and removed, and may take any shape. The main value has the Fermi level at the middle of each method's own gap, and on each side the charge that HSE06 makes stable there, among those found. The cores' own bands keep their filling.", "cell": "A periodic cell of 576 atoms, 15.4 Å long along the line, has two straight dislocations of opposite sign, joined by a ribbon of intrinsic stacking fault. Each lies 19 Å from the nearest other, and the cell was strained to cancel its mean stress, except along the line. The two cores are chemically unlike, and can carry opposite charges, which shifts each one's electrostatic potential. One dislocation takes the defect.", "method": "Plane-wave PAW DFT in our DFT code, at 0 K, with no vibrations or spin–orbit coupling. Every run has a cutoff of 330 eV (the middle of its fade, and below the program's default for many elements) and Gaussian smearing of 0.01 eV. r²SCAN relaxed the structures, at its own lattice. The values in HSE06 and a dielectric-dependent r²SCAN hybrid (10.7% exact exchange, which is 1/ε∞ in r²SCAN) are single points on those. Each supercell's energy follows our DFT code's search for lower electronic states, magnetic ones included. The reference is a perfect supercell of 576 atoms with the same length along the line. Forces are under 0.02 eV/Å, at the k-point (¼, ¼, ¼). Charged cells have Kumagai and Oba's correction, with r²SCAN's static permittivity (a mean of 11.4), and the two cells are aligned by the potential at the atoms farthest from the cores. A charge counts only where our own test finds its carriers bound to the defect, and not spread through the cell or along a core. A carrier that only a hybrid's own relaxation would trap is missed.", "search": "At the core the learned potential PET-MAD made 67 relaxations, from unlike sites and from random leaps. At each charge of the main search another learned potential relaxed 47 starts. DFT relaxed 37 structures: the lowest of those and some sites picked for their strain or bonding, and at other charges its own lowest and some with a bond opened. The perfect crystal was searched likewise, with 18 in DFT.", "known_errors": "This kind of calculation missed its small check against measurements. In Si, r²SCAN binds neutral O 44% and neutral B 90% more strongly than measured, and neutral Au 53% more weakly, though measurements average over sites. A weaker check of sites, mostly against images of nitride alloys, passed with 9 of 10: in eight cases in GaN, AlN and diamond (four from one experiment) r²SCAN puts the solute on the observed side of the core, as its size alone would, and in GaN it picks the dislocation that gathers more Al, but not the one that gathers more Mg. Binding energies in other hosts, and the charge levels, are unchecked. In 15 repeats, a cell with 1.8 times the atoms changed r²SCAN's binding by 0.025 eV (3%) on average, and by up to 0.08 eV (20%) for a charged dopant in GaAs. In 5, a longer line changed it by 0.016 eV (1%) on average. In 29 random cases, two searches from different seeds, one twice as wide and neither with exchanges of atoms, gave main values within 0.05 eV in 25. For a vacancy and an interstitial in SiC they differed by 0.6 and 0.7 eV (19 and 66%). In 6 cases the energy at some charge differed by over 0.1 eV, so the other charges and the levels are less sure. On 67 bindings in 14 semiconductors, r²SCAN in VASP differed by 0.024 eV (2%) on average, and at most by 0.18 eV (43%), for Cu in InP. That leaves out five in which VASP ended in another spin state, and those in which it gave no value. In 58 tests of r²SCAN, PBEsol and RPBE on small cells, these settings gave forces within 0.5% of those at 600 eV with the default cores.", "charge": {"at_the_core": 0, "in_the_perfect_crystal": 1}, "binding_energy_eV": {"r²SCAN": 1.24, "HSE06": 1.2, "dielectric-dependent r²SCAN hybrid": 1.21}, "by_charge": {"+2": {"r²SCAN at the core": "4 P at 2.20–2.25 Å, 0.0 μB", "r²SCAN in the perfect crystal": "4 P at 2.25 Å, 0.0 μB"}, "+1": {"r²SCAN at the core": "4 P at 2.20–2.74 Å, 1.0 μB", "r²SCAN in the perfect crystal": "4 P at 2.26–2.59 Å, 1.0 μB"}, "0": {"r²SCAN at the core": "4 P at 2.29–2.62 Å, 0.0 μB", "r²SCAN in the perfect crystal": "3 P at 2.22–2.23 Å, 0.0 μB", "binding_eV": {"r²SCAN": 1.32, "HSE06": 1.3}}, "−1": {"r²SCAN at the core": "3 P at 2.19–2.24 Å, 1.0 μB", "r²SCAN in the perfect crystal": "3 P at 2.30–2.31 Å, 1.0 μB", "binding_eV": {"r²SCAN": 1.98, "HSE06": 1.92}}, "−2": {"r²SCAN at the core": "3 P at 2.21–2.26 Å, 0.0 μB", "r²SCAN in the perfect crystal": "3 P at 2.33–2.39 Å, 0.0 μB, and metastable, as freeing carriers to a band gains 0.18 eV"}}, "charge_levels": {"about": "Transitions between the charges that count, in eV above the perfect crystal's valence edge, so with no shallow, hydrogen-like ones. HSE06 has only the charges that r²SCAN makes stable, or nearly so, in or near its gap, at the core or in the crystal. The core's are given only within the window in which the clean core stays neutral, as judged by the clean array's bands and by opening a bond to trap two carriers.", "r²SCAN": {"crystal's_gap": 1.85, "in_the_perfect_crystal": {"+2/+1": 0.76, "+1/0": 1.01, "0/−1": 1.64}, "window": [0.29, 1.0], "at_the_core": {"0/−2": 0.91}, "binding_eV_with_the_Fermi_level_at_the_window's_ends": [1.49]}, "HSE06": {"crystal's_gap": 2.23, "in_the_perfect_crystal": {"+2/+1": 1.1, "+1/0": 1.22, "0/−1": 2.04}, "window": [0.36, 1.34], "at_the_core": {"+2/0": 0.58, "0/−2": 1.25}, "binding_eV_with_the_Fermi_level_at_the_window's_ends": [1.49]}}, "by_place": {"about": "r²SCAN's binding at each unlike place that it relaxed, with the charge 0 there and in the perfect crystal.", "columns": ["x from the core's middle (Å)", "y", "the clean site's volume (% over the crystal's)", "nearest atoms", "binding (eV)"], "rows": [[1.7, 0.0, 9.5, "4 P at 2.29–2.62 Å", 1.32], [-2.1, 0.0, 8.9, "4 P at 2.30–2.60 Å", 1.29], [-1.4, 0.4, 8.9, "3 P at 2.17–2.23 Å", 1.05], [-0.3, -2.8, 0.5, "4 P at 2.22–2.76 Å", 1.01], [-2.3, 0.4, 0.5, "4 P at 2.24–2.80 Å", 0.94], [1.9, 0.4, -0.3, "4 P at 2.25–2.73 Å", 0.94], [5.3, 0.4, -1.7, "4 P at 2.25–2.46 Å", 0.67], [0.8, -6.4, -2.9, "4 P at 2.25–2.60 Å", 0.35], [0.3, -5.8, -2.9, "3 P at 2.18–2.20 Å"], [-8.7, 9.7, 0.2, "4 P at 2.29–2.75 Å", "between the dislocations"]]}, "structures_in_r²SCAN": {"about": "Of the main states. Atoms are given in Å from the guest, with z along the line, and at the core y normal to {111}. The crystal's nearest neighbours are 2.36 Å apart. A Löwdin charge depends on its basis, and suits only a comparison of the two places.", "clean_core": {"period_ang": 7.71, "in_7.71_ang_of_line": {"rings_of_3_4_5_or_7_atoms": {"5": 3}, "atoms_without_their_four_usual_neighbours": {"P bonded to 3 Ga and 1 P": 2}}, "shortest_and_longest_bonds_ang": {"Ga–P": [2.31, 2.46], "P–P": [2.26, 2.26]}, "least_and_greatest_bond_angle_deg": [90, 126]}, "at_the_core": {"ang_from_the_core's_middle": 1.7, "side": "level with its middle", "clean_site's_Voronoi_volume_percent_over_the_crystal's": 9.5, "clean_site's_neighbours": {"P": 4}, "nearest_atoms": "4 P at 2.29–2.62 Å", "ang_off_its_site": 0.37, "host_atoms_that_moved_over_0.3_bonds": 0, "Lowdin_charge_e": 0.2, "moment_added_to_the_cell_muB": 0.0, "atoms": ["P 0.00 0.00 0.00", "P 1.35 -0.56 -1.76", "P -0.06 2.29 -0.23", "P 1.20 -0.62 1.90", "P -1.92 -0.75 1.62", "Ga 1.37 -2.95 -1.58", "Ga -1.95 -2.99 0.76", "Ga -1.32 3.12 1.61", "Ga 0.26 0.16 -3.76", "Ga 2.16 3.24 -0.13", "Ga 0.13 0.12 3.93", "Ga 3.44 0.15 1.94", "P -0.86 -3.66 -1.32", "Ga 1.35 -3.03 2.21", "Ga 3.56 0.19 -1.88", "Ga -1.30 3.16 -2.26", "Ga -3.99 0.13 1.06"]}, "in_the_perfect_crystal": {"nearest_atoms": "4 P at 2.26–2.59 Å", "ang_off_its_site": 0.07, "host_atoms_that_moved_over_0.3_bonds": 0, "Lowdin_charge_e": 0.29, "moment_added_to_the_cell_muB": 1.0, "guest's_Hirshfeld_moment_muB": 0.18, "charge_correction_eV": 0.06, "atoms": ["P 0.00 0.00 0.00", "P 1.07 -0.75 -1.85", "P -2.13 -0.75 -0.02", "P 0.00 2.26 -0.01", "P 1.23 -0.87 2.11", "Ga -3.26 0.00 1.99", "Ga -1.09 3.08 1.99", "Ga -2.14 -3.18 0.05", "Ga 2.28 3.08 0.05", "Ga 3.37 0.00 -1.82", "Ga 1.13 -3.18 -1.82", "Ga -0.01 0.01 -3.84", "Ga -1.11 3.13 -1.94", "Ga -3.32 0.01 -1.94", "Ga 0.05 -0.04 3.96", "Ga 3.42 -0.04 2.02", "Ga 1.17 -3.21 2.02"]}}, "run_times": ["r²SCAN relaxation of the host alone in the dipole's cell, with a search for lower electronic states, in our DFT code (576 atoms): 46 s on one H200.", "a search of a defect's sites and shapes, with the learned potential PET-MAD, 2 runs (576 atoms): 167 to 286 s each on 16 vCPUs (Intel Xeon).", "r²SCAN relaxation of the defect in the dipole's cell, with a search for lower electronic states, in our DFT code, 37 runs (576 atoms): 40 to 130 s each on one H100.", "relaxations with a learned potential, and not DFT, 10 runs (576 atoms): 4 to 11 s each on one shared H100.", "r²SCAN relaxation of the host after the guest has left, in the dipole's cell, with a search for lower electronic states, in our DFT code, 4 runs (576 atoms): 59 to 99 s each on one H100.", "HSE06 single point of the defect in the dipole's cell, with a search for lower electronic states, in our DFT code, 4 runs (576 atoms): 85 to 97 s each on one H100.", "HSE06 single point of the host alone in the dipole's cell, with a search for lower electronic states, in our DFT code (576 atoms): 86 s on one H100.", "r²SCAN relaxation of carriers that the clean core traps, in the dipole's cell, with a search for lower electronic states, in our DFT code, 2 runs (576 atoms): 45 to 58 s each on one H200.", "HSE06 single point of carriers that the clean core traps, in the dipole's cell, with a search for lower electronic states, in our DFT code (576 atoms): 82 s on one H200.", "dielectric-dependent r²SCAN hybrid single point of the defect in the dipole's cell, with a search for lower electronic states, in our DFT code (576 atoms): 115 s on one H100.", "dielectric-dependent r²SCAN hybrid single point of the host alone in the dipole's cell, with a search for lower electronic states, in our DFT code (576 atoms): 116 s on one H200.", "r²SCAN relaxation of the host alone in the perfect supercell, with a search for lower electronic states, in our DFT code (576 atoms): 35 s on one H200.", "r²SCAN relaxation of the defect in the perfect supercell, with a search for lower electronic states, in our DFT code, 18 runs (576 atoms): 42 to 140 s each on one H100.", "HSE06 single point of the defect in the perfect supercell, with a search for lower electronic states, in our DFT code, 5 runs (576 atoms): 88 to 107 s each on one H100.", "HSE06 single point of the host alone in the perfect supercell, with a search for lower electronic states, in our DFT code (576 atoms): 79 s on one H200.", "dielectric-dependent r²SCAN hybrid single point of the defect in the perfect supercell, with a search for lower electronic states, in our DFT code (576 atoms): 139 s on one H100.", "dielectric-dependent r²SCAN hybrid single point of the host alone in the perfect supercell, with a search for lower electronic states, in our DFT code (576 atoms): 112 s on one H200."]}